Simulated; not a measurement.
{"formula": "SrPbGeO4", "space_group": "P2_12_12_1", "property": "refractive index and optical absorption", "method": {"name": "r²SCAN with spin–orbit coupling, by independent particles, with the shift that would give HSE06's gap without the coupling, and without excitons, local fields or phonons", "program": "dft", "known_error": "In our tests it missed 15 measured gaps of compounds of Tl, Pb or Bi by 0.4 eV on average, mostly too low, and eight refractive indices were 4% too high."}, "notes": ["Each transition is smeared by 0.1 eV, which limits how well an onset is placed.", "The remaining notes are on the crystal's structure and ground state.", "The gap in r²SCAN is typically 20 to 30% too narrow, by our tests.", "With spin–orbit coupling a gap in r²SCAN is usually too narrow, so it needn't be nearer the real one than the gap without."], "structure": {"cell": {"a": 6.008, "b": 7.323, "c": 9.966}, "sites": [["Sr", "4a", 0.0209, 0.2484, 0.2075], ["Pb", "4a", 0.0681, 0.4371, 0.592], ["Ge", "4a", 0.0247, 0.9634, 0.587], ["O", "4a", 0.0458, 0.5607, 0.0693], ["O", "4a", 0.1075, 0.7374, 0.5499], ["O", "4a", 0.2114, 0.4898, 0.8082], ["O", "4a", 0.2493, 0.9455, 0.1738]], "relaxed_in": "r²SCAN", "starting_structure": "a calculated one from the Materials Project"}, "values": {"refractive_index_at_long_wavelengths": 1.99, "electronic_permittivity": 3.96, "refractive_index_at_589_nm": 2.05, "refractive_index_at_589_nm_by_polarisation": {"along a": 2.04, "along b": 2.04, "along c": 2.06}, "birefringence_at_long_wavelengths": 0.015, "birefringence_at_589_nm": 0.02, "abbe_number": 24, "onset_of_direct_absorption_at_1_per_μm_eV": 4.49, "onset_above_band_gap_eV": 0.01, "onset_of_direct_absorption_at_10_per_μm_eV": 4.58, "direct_absorption_at_589_nm_per_μm": 0, "efficiency_of_an_ideal_solar_cell_0.5_μm_thick_by_direct_absorption_percent": 0.0}, "ground_state": {"method": "r²SCAN", "program": "dft", "energy_above_hull_meV_per_atom": 0, "magnetic_order": "none"}, "notes_on_the_results": {"notes": ["Every transition is moved up by 0.75 eV, which without the coupling would make the least direct gap 4.84 eV, as in HSE06. The coupling narrows r²SCAN's least direct gap by 0.36 eV, to 3.74 eV, which the shift makes 4.49 eV. It narrows r²SCAN's band gap by 0.31 eV, and the same change turns the 4.78 eV in HSE06 into 4.48 eV.", "Up to 11 eV, the mean ε₂, smoothed by 0.1 eV, has peaks of 3.3 at 4.9 eV, 4.2 at 6.2 eV, 4.1 at 7.1 eV and 3.1 at 10.3 eV.", "Without the coupling, by the same functional and shift, absorption would reach 1 per μm at 4.84 eV, which is 0.06 eV above its band gap of 4.78 eV; the index at 589 nm would be 2.02; the Abbe number would be 26.6; a film's efficiency would be 0.0%."]}, "run_times": {"this_property": ["r²SCAN single point (28 atoms, 24 k-points): 27 s on 4 vCPUs (AMD EPYC).", "HSE06 single point with band energies (28 atoms, 18 k-points, bands at 11 k-points): 2.1 min on 16 vCPUs (AMD EPYC).", "r²SCAN+SOC single point with band energies (28 atoms, 24 k-points, with a search for the band edges over many further k-points): 64 s on 16 vCPUs (AMD EPYC).", "r²SCAN+SOC single point with independent-particle optics (28 atoms, 54 k-points, 1,458-point k-mesh for the optics, 222 empty bands): 83 min on 32 vCPUs (AMD EPYC).", "r²SCAN single point with independent-particle optics (28 atoms, 54 k-points, 1,458-point k-mesh for the optics, 111 empty bands): 15 min on 16 vCPUs (AMD EPYC).", "r²SCAN single point with independent-particle optics (28 atoms, 54 k-points, 111 empty bands, k·p interpolation between the k-points): 27 min on 4 vCPUs (AMD EPYC).", "Together these used 51 vCPU-hours."]}}